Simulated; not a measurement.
{"formula": "La3YN4", "space_group": "P2/c", "property": "relaxed structure and formation energy", "method": {"name": "r²SCAN", "program": "dft", "known_error": "On compounds other than oxides and halides in our tests, it missed measured formation enthalpies by 0.06 eV per atom and volumes by 1.6% on average. Its competing phases and elements may have used any of our builds. Put on one zero, their energies agreed within 0.13 meV per atom in nine of ten, but about one magnetic run in fifty ended in another state."}, "notes": ["A learned potential took the relaxation's first steps, and DFT finished it. No distortion of lower symmetry was looked for, except any that an order of spins or orbitals brings, so the crystal may be unstable against one.", "The hull is built from a list of measured and predicted phases of these elements, in the same method. Most of those were relaxed by a learned potential and then loosely by DFT, which in a few left the potential's cell as it was.", "In our tests the cohesive energies of 22 transition metals missed by 0.4 eV per atom on average, and a compound carries its elements' errors in proportion.", "A label such as La1 counts that element's sites, in the structure's order.", "The formation energy is relative to double hcp La, hcp Y (ferromagnetic in r²SCAN, unlike the real metal; the moments lower that metal by about 40 meV per Y atom) and N₂ molecules.", "Our list of phases has no other structure of this formula, so none was compared."], "caution": "Some of these results are doubtful; see the notes after them.", "values": {"formation_energy_eV_per_atom": -1.594, "energy_above_hull_meV_per_atom": 44, "cohesive_energy_eV_per_atom": 5.98, "band_gap_eV": 0.39, "gap_is_direct": true, "least_direct_gap_eV": 0.39, "density_g_per_cm3": 6.61, "volume_Å3_per_atom": 17.63, "magnetic_order": "none", "dimensions_of_bonding": 3, "is_polar": false, "nearest_neighbours_Å": {"Y–N": 2.5, "La–N": 2.57}, "neighbours": {"La1": "6 N (2 at 2.58, 2 at 2.61 and 2 at 2.69 Å), 8 La at 3.63 to 3.74 Å and 4 Y (2 at 3.67 and 2 at 3.68 Å) [LaN₆ octahedron, angles 87 to 94°]", "La2": "6 N (2 at 2.57, 2 at 2.61 and 2 at 2.74 Å), 10 La at 3.63 to 3.74 Å and 2 Y at 3.67 Å [LaN₆ octahedron]", "La3": "6 N (2 at 2.57, 2 at 2.64 and 2 at 2.67 Å), 4 Y (1 at 3.64, 2 at 3.67 and 1 at 3.73 Å) and 8 La (2 at 3.67, 2 at 3.68 and 4 at 3.72 Å) [LaN₆ octahedron, angles 84 to 93°]", "Y": "6 N (2 at 2.50, 2 at 2.51 and 2 at 2.57 Å), 10 La at 3.64 to 3.73 Å and 2 Y at 3.67 Å [YN₆ octahedron]", "N1": "1 Y at 2.50 Å and 5 La at 2.57 to 2.74 Å", "N2": "2 Y at 2.51 and 2.57 Å and 4 La (1 at 2.57, 2 at 2.61 and 1 at 2.69 Å)"}, "lowest_mixture_of_other_formulas": [{"formula": "LaN", "space_group": "I4mm", "share_of_atoms": 0.75, "formation_energy_eV_per_atom": -1.531, "structure_is_from": "our own calculations"}, {"formula": "YN", "space_group": "Fm-3m", "share_of_atoms": 0.25, "formation_energy_eV_per_atom": -1.959, "structure_is_from": "the Materials Project"}], "energy_above_that_mixture_meV_per_atom": 44}, "structure": {"cell": {"a": 6.376, "b": 7.37, "c": 6.369, "beta": 109.49}, "sites": [["La", "2e", 0, 0.1224, 0.25], ["La", "2e", 0, 0.6303, 0.25], ["La", "2f", 0.5, 0.3702, 0.25], ["Y", "2f", 0.5, 0.8762, 0.25], ["N", "4g", 0.2528, 0.361, 0.5099], ["N", "4g", 0.263, 0.1232, 0.9961]], "relaxed_in": "r²SCAN", "before_relaxation": {"source": "a calculated one from the Alexandria database", "space_group": "P2/c", "cell": {"a": 6.38, "b": 7.389, "c": 6.379, "beta": 109.36}, "sites": [["La", "2e", 0, 0.1226, 0.25], ["La", "2e", 0, 0.6311, 0.25], ["La", "2f", 0.5, 0.3689, 0.25], ["Y", "2f", 0.5, 0.8734, 0.25], ["N", "4g", 0.2539, 0.3564, 0.5098], ["N", "4g", 0.2603, 0.1284, 0.9957]]}}, "notes_on_the_results": {"notes": ["With a gap as narrow as this crystal's, r²SCAN can put the wrong valley lowest, as it does in Ge.", "Through its 6 N, La1 shares edges with 8 La and 4 Y, and corners with 4 La (La–N–La 175 to 176°) and 2 Y. Through its 6 N, La2 shares edges with 10 La and 2 Y, and corners with 2 La (La–N–La 176°) and 4 Y. Through its 6 N, La3 shares edges with 8 La and 4 Y, and corners with 6 La (La–N–La 175 to 176°). Through its 6 N, Y shares edges with 10 La and 2 Y, and corners with 6 La.", "The LaN in the mixture lies 12 meV per atom below a measured form, which is in space group Fm-3m (COD 1537959).", "No moments survive from a start with parallel spins.", "The band gap is direct, at Γ.", "In r²SCAN, a gap as narrow as this crystal's is often half the real one, or less."]}, "run_times": {"relaxation_and_ground_state": ["The learned potential PET-MAD, first guess at the structure, which DFT may not use (16 atoms): 15 s on 4 vCPUs (AMD EPYC).", "r²SCAN single point, 3 runs (16 atoms, 40 k-points): from 13 s (light settings) to 23 s (spin-polarised) on 4 vCPUs (AMD EPYC), summing to 56 s.", "r²SCAN single point (16 atoms, 128 k-points): 10 s on 16 vCPUs (AMD EPYC).", "r²SCAN relaxation (16 atoms, 72 k-points, 7 steps): 18 s on 16 vCPUs (AMD EPYC).", "r²SCAN single point with band energies, 3 runs (16 atoms, 72 k-points): from 10 s (bands at 34 k-points) to 21 s (bands at 162 k-points) on 16 vCPUs (AMD EPYC), summing to 41 s.", "Together these used 23 vCPU-minutes."]}}